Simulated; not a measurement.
{"formula": "TiAuGa", "space_group": "F-43m", "property": "piezoelectric response", "method": {"name": "r²SCAN, from the Berry phases and stresses of strained cells, the Born charges and the vibrations at Γ, at 0 K", "program": "dft", "known_error": "In our tests of r²SCAN on three crystals like wurtzite, d₃₃ was 2 to 20% from the measured one, and a soft crystal's coefficients, or those whose electrons' and atoms' parts largely cancel, can be much further off."}, "notes": ["The coefficients are the independent ones of one domain, in Voigt's notation, with x along a and y in the plane of a and b. e is for a held strain, and d for a free crystal. Both change sign in the inverted crystal.", "The values leave out spin–orbit coupling.", "The remaining notes are on the crystal's structure and ground state.", "In an intermetallic compound, boride, carbide or silicide of a transition metal, the gap in r²SCAN can be too wide as well as too narrow.", "With spin–orbit coupling a gap in r²SCAN is usually too narrow, so it needn't be nearer the real one than the gap without."], "caution": "The crystal's structure or ground state is in some doubt; see the notes after the results.", "values": {"largest_longitudinal_e_C_per_m2": 0.35, "largest_longitudinal_d_pC_per_N": 2.4, "largest_shear_d_pC_per_N": 4.1, "size_of_hydrostatic_d_pC_per_N": 0.0, "largest_longitudinal_g_mV_m_per_N": 10.3, "largest_thickness_coupling_k2_percent": 0.2, "largest_shear_thickness_coupling_k2_percent": 0.5, "largest_clamped_film_e31f_C_per_m2": 0.3, "largest_harvesting_figure_GPa": 0.4, "e_C_per_m2": {"e14": 0.3}, "d_pC_per_N": {"d14": 4.1}, "elastic_constants_GPa": {"C11": 174, "C12": 112, "C44": 73.0}}, "structure": {"cell": {"a": 6.049}, "sites": [["Ti", "4a", 0, 0, 0], ["Au", "4c", 0.25, 0.25, 0.25], ["Ga", "4b", 0.5, 0.5, 0.5]], "relaxed_in": "r²SCAN", "starting_structure": "a calculated one from the Alexandria database"}, "ground_state": {"method": "r²SCAN", "program": "dft", "energy_above_hull_meV_per_atom": 17, "magnetic_order": "none"}, "notes_on_the_results": {"notes": ["The longitudinal e is largest in size along [111], at +0.35 C/m². Of that, −0.17 comes from the electrons with the atoms held, and +0.52 from the atoms' shifts, to which the vibration at 229 cm⁻¹ (83% Ti and 17% Au, by kinetic energy) gives +0.82.", "A plate's most nearly longitudinal thickness vibration has a coupling k² of up to 0.2%, with the plate's normal along [111]. Along it, the static permittivity with the cell held is 26.0, and the stiffness against stretching is 230 GPa. A shear thickness vibration's k² is up to 0.5%, with the normal along [110]. Its motion is along (x, y, z) = (0.00, 0.00, 1.00), with an e of 0.30 C/m² in size and a stiffness at zero field of 73.0 GPa. The static permittivity along that normal is 26.0.", "In a film that its substrate holds in the plane, the transverse coefficient e₃₁,f, which is the charge on its faces for a stretch in the plane, is up to 0.30 C/m² in size, with the film's normal along [001]. With that normal, e₃₁,f is −0.30 C/m² for a stretch along (x, y, z) = (0.71, −0.71, 0.00), against +0.30 for one across that. Of the −0.30, +0.15 comes from the electrons with the atoms held, and −0.45 from the atoms' shifts, to which the vibration at 229 cm⁻¹ (83% Ti and 17% Au, by kinetic energy) gives −0.71. The harvesting figure e₃₁,f²/ε is up to 0.40 GPa, with the normal along [001], where the film's relative permittivity is 26.0.", "In size, the largest longitudinal d is 2.4 pC/N, along [111]. The largest voltage coefficient g of a plate with electrodes on its faces, which is d over the free crystal's permittivity, both along its normal, is 10.3 mV m/N, along [111]. The largest shear coefficient of any cut is 4.1 pC/N in size, with the field along [001], and the shear in the plane normal to the field. The crystal isn't polar, so an equal pressure on all sides gives no polarisation.", "The remaining notes are on the crystal's structure and ground state.", "The crystal lies 17 meV per atom above another structure of this formula, one from our own calculations in space group P6_3mc."]}, "run_times": {"this_property": ["r²SCAN DFPT Γ-point phonons, permittivity and Born charges with their ground state (3 atoms, 432 k-points, further k-points of its own for the field's response): 24 s on 4 vCPUs (Intel Xeon).", "r²SCAN single point with Berry-phase polarisation, 3 runs (3 atoms, 8×8×8 k-mesh): 6 to 10 s each on 4 vCPUs (Intel Xeon), summing to 25 s.", "Together these used 3.3 vCPU-minutes."]}}